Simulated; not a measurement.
{"formula": "Rh5GaSn2", "space_group": "Pbam", "property": "Bader charges", "method": {"name": "r²SCAN, with Bader's analysis of the density", "program": "our DFT code", "known_error": "In our tests on over 100 crystals, our DFT code's and VASP's mean charges of an element differed by 0.01 e in the median, and by about 0.3 e at most, in perchlorates, where our DFT code's match a calculation with all the electrons."}, "notes": ["Sites are numbered by element in the order of the structure's list, and are given only where an element's atoms differ by 0.05 e or more.", "A Bader charge is not an oxidation state: in a salt it's usually smaller, and in an alloy it also counts how the atoms share the space.", "Our own script averages the atoms' charges, and gives any maximum of the density on a bond between two like atoms of a non-metal or metalloid to those atoms.", "Electrons between the atoms, as in an electride, count as an atom's unless the density has a maximum there.", "The values leave out spin–orbit coupling."], "structure": {"cell": {"a": 5.475, "b": 10.527, "c": 4.218}, "sites": [["Rh", "2a", 0, 0, 0], ["Rh", "4g", 0.1213, 0.2683, 0], ["Rh", "4h", 0.1673, 0.6039, 0.5], ["Ga", "2c", 0, 0.5, 0], ["Sn", "4h", 0.1465, 0.8581, 0.5]], "relaxed_in": "r²SCAN", "starting_structure": "a calculated one from the Alexandria database"}, "values": {"mean_charges_e": {"Rh": -0.47, "Ga": 0.62, "Sn": 0.87}, "charges_of_unlike_sites_e": {"Rh1": -0.46, "Rh2": -0.4, "Rh3": -0.54}, "mean_basin_volumes_Å3": {"Rh": 16.3, "Ga": 11.2, "Sn": 14.4}}, "ground_state": {"method": "r²SCAN", "program": "our DFT code", "energy_above_hull_meV_per_atom": 6, "magnetic_order": "none"}, "run_times": {"this_property": ["Our DFT code, r²SCAN single point with Bader charges (16 atoms, 378 k-points): 23 s on 16 vCPUs (AMD EPYC)."]}}